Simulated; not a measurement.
{"formula": "SrIr4In2Ge4", "space_group": "I-42m", "property": "spin–orbit splittings at the band edges", "method": {"name": "r²SCAN with spin–orbit coupling", "program": "dft", "known_error": "In our tests on 11 semiconductors with no atom heavier than tellurium, r²SCAN's split-off energies were typically 5% under the measured ones (in Carrier and Wei, arXiv:cond-mat/0403409), while its gaps are usually too narrow, and its spin splittings have had only one test against measurement (Sakano et al., arXiv:1205.3005)."}, "notes": ["The bands, and so the gap, were made self-consistent with spin–orbit coupling, with no atom moved.", "Coordinates of k are in the reciprocal axes of the conventional cell.", "The remaining notes are on the crystal's structure and ground state.", "In an intermetallic compound, boride, carbide or silicide of a transition metal, the gap in r²SCAN can be too wide as well as too narrow."], "caution": "Some of these results are doubtful; see the notes after them.", "structure": {"cell": {"a": 6.957, "c": 8.74}, "sites": [["Sr", "2a", 0, 0, 0], ["Ir", "8i", 0.1573, 0.1573, 0.3969], ["In", "4c", 0, 0.5, 0], ["Ge", "8i", 0.1832, 0.1832, 0.6931]], "relaxed_in": "r²SCAN", "starting_structure": "a calculated one, made by putting other elements into a structure from the Materials Project or the Crystallography Open Database and relaxing it with the learned potential PET-OMat"}, "values": {"r²SCAN_gap_without_the_coupling_eV": 0.23, "r²SCAN_gap_with_the_coupling_eV": 0.13, "valence_top_at": "near k = (0.52, 0.48, 0)", "conduction_bottom_at": "near k = (0.04, 0, 0)", "valence_spin_splitting_meV": 21, "valence_spin_splitting_coefficient_α_eV_Å": 0.56, "conduction_spin_splitting_meV": 34, "conduction_spin_splitting_coefficient_α_eV_Å": 0.46}, "measured": ["Measured: band gap 0.25 eV (optical)."], "ground_state": {"method": "r²SCAN", "program": "dft", "energy_above_hull_meV_per_atom": 0, "magnetic_order": "none"}, "notes_on_the_results": {"notes": ["In so narrow a gap the coupling may have inverted the bands, which this calculation doesn't check.", "r²SCAN's gap with the coupling, 0.13 eV, is well under HSE06's with spin–orbit coupling, 0.35, which can make the spin splittings many times too large.", "Without the coupling, neither edge is a threefold level that lies clear of the other bands, so no split-off energy is given.", "Spins at the valence edge: the band's two branches lie 21 meV apart. The edge lies 0.027 Å⁻¹ from the zone-boundary point k = (0.5, 0.5, 0), where time reversal makes them meet, and 6.0 meV higher than the band there. Near that point they part by 2αk, with a linear coefficient α of 0.56 eV Å along [1 1 0], 0.38 along [1 −1 0], and next to nothing at right angles to both. The edge's offset is partly in a direction with less splitting, and parts the levels only as 0.018 Å⁻¹ would at the largest α. The spins circle round the point at right angles to k, in Rashba's pattern. Their component along any one axis makes up at most 69% of their squared length, with each direction of k weighted by its splitting squared. The points that are equivalent to it, or nearly, have other axes, and over them all the share is 50%. Rashba's pattern makes up 96% of the spins' squared length, with the same weights.", "Spins at the conduction edge: the band's two branches lie 34 meV apart. The edge lies 0.038 Å⁻¹ from Γ, where time reversal makes them meet, and 8.5 meV lower than the band there. Near Γ they part by 2αk, with a linear coefficient α of 0.46 eV Å across [0 0 1] and next to nothing along it. The two branches carry next to no spin."]}, "run_times": {"this_property": ["r²SCAN+SOC single point with band energies (11 atoms, 75 k-points, with a search for the band edges over many further k-points): 40 s on 16 vCPUs (AMD EPYC)."]}}